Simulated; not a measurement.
{"formula": "Tl2PtBr4Cl2", "space_group": "C2/m", "property": "refractive index and optical absorption", "method": {"name": "r²SCAN+rVV10 by independent particles, moved to HSE06's gap, without excitons, local fields, phonons or spin–orbit coupling", "program": "dft", "known_error": "In our tests on 54 crystals with direct gaps over 1.2 eV, it missed the refractive index measured below the gap by 3% on average, while Abbe numbers were about a quarter too high, and absorption near the edge was often only half the measured."}, "notes": ["If p, d or f levels of Tl and Pt form a band edge, spin–orbit coupling mixes them, which can brighten a weak or forbidden transition, though not one that parity forbids, and can shrink the spread between polarisations.", "The onsets share the error of HSE06's gap. We have no test on such crystals, and in our tests on nine compounds of Pd, Pt or Ir without moments, none an oxide, fluoride or chloride, HSE06 missed the measured gap by 0.3 eV on average, either way.", "In our tests on five halides of Tl or Pb, HSE06's gap with the coupling was 0.4 to 1.0 eV narrower than the measured one.", "Coordinates of k are in the reciprocal axes of the conventional cell.", "The remaining notes are on the crystal's structure and ground state.", "In our tests on compounds of Rh, Ir, Pd, Pt or Au with oxygen or a halogen, the gap in r²SCAN+rVV10 was typically 30 to 50% narrower than HSE06's, which may itself be too wide."], "values": {"refractive_index_at_long_wavelengths": 2.31, "electronic_permittivity": 5.32, "refractive_index_at_589_nm": 2.49, "refractive_index_at_589_nm_by_polarisation": {"nearly perpendicular to the bc plane": 2.37, "at 5° from c": 2.54, "along b": 2.54}, "birefringence_at_long_wavelengths": 0.104, "birefringence_at_589_nm": 0.173, "abbe_number": null, "onset_of_direct_absorption_at_1_per_μm_eV": 2.52, "onset_above_band_gap_eV": 0.52, "onset_of_direct_absorption_at_10_per_μm_eV": 3.08, "direct_absorption_at_589_nm_per_μm": 0, "efficiency_of_an_ideal_solar_cell_0.5_μm_thick_by_direct_absorption_percent": 10.2}, "structure": {"cell": {"a": 12.092, "b": 7.16, "c": 7.246, "beta": 126.54}, "sites": [["Tl", "4i", 0.2493, 0, 0.7323], ["Pt", "2a", 0, 0, 0], ["Br", "8j", 0.0156, 0.2438, 0.7742], ["Cl", "4i", 0.2389, 0, 0.2655]], "relaxed_in": "r²SCAN+rVV10", "starting_structure": "a calculated one from the Alexandria database"}, "ground_state": {"method": "r²SCAN+rVV10", "program": "dft", "energy_above_hull_meV_per_atom": 2, "magnetic_order": "none"}, "notes_on_the_results": {"notes": ["Every transition is moved up by 0.75 eV, which makes the least direct gap 2.16 eV, as in HSE06. The band gap in HSE06 is 2.00 eV, and without phonons nothing is absorbed between the two.", "The transition across r²SCAN+rVV10's least direct gap, at the zone-boundary point k = (1, 0, 0), is forbidden or nearly so: its Kane energy 2|p|²/m is under 0.01 eV. The first transition at that point whose mean Kane energy is 1 eV or more lies 2.57 eV higher.", "Direct absorption that is under 1 per μm, but can still matter in a thick piece, begins at the least direct gap of 2.16 eV.", "Some polarisation reaches 1 per μm at 2.38 eV, and at 2.60 eV all of them do, a spread of 0.22 eV. The first polarisation lies along c and the last nearly perpendicular to the bc plane, 79° apart.", "Up to 9 eV, the mean ε₂, smoothed by 0.1 eV, has peaks of 4.3 at 3.5 eV and 9.4 at 6.0 eV.", "The mean index rises by 0.1910 from 656 to 486 nm, for an Abbe number of 7.8, which doesn't count, since the crystal absorbs at or near those wavelengths.", "Sunlight (AM1.5G) offers 14.5 mA/cm² above the band gap of 2.00 eV, of which a film 500 nm thick on a mirror, with no reflection at its front, absorbs 6.6 by direct transitions. With only the radiative loss of a perfect absorber with that gap, a film's efficiency would be 10.2%."]}, "run_times": {"this_property": ["HSE06 single point with band energies (9 atoms, 4×4×4 k-mesh, bands at 1 k-point): 14 s on 16 vCPUs (Intel Xeon).", "r²SCAN+rVV10 single point with independent-particle optics (9 atoms, 4×4×4 k-mesh, 94 bands, k·p interpolation between the k-points): 30 s on 4 vCPUs (AMD EPYC).", "r²SCAN+rVV10 single point with independent-particle optics (9 atoms, 4×4×4 k-mesh, 1 k-point for the optics, 20 empty bands): 24 s on 4 vCPUs (AMD EPYC).", "Together these used 7.3 vCPU-minutes."]}}